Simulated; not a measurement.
{"formula": "Na3Mn2O6", "space_group": "C2", "property": "magnetic ground state among collinear orders", "method": {"name": "r²SCAN+U (U = 1.7 eV on Mn)", "program": "dft", "known_error": "On oxides and halides with a U in our tests, it told rightly whether a magnet has a net moment or is an antiferromagnet in 158 of 184, missed measured ordered moments by 0.3 μB on average, and gave an order to 10 of 11 that really have none. Its competing phases and elements may have used any of our builds. Put on one zero, their energies agreed within 0.13 meV per atom in nine of ten, but about one magnetic run in fifty ended in another state."}, "notes": ["The moments are spins alone, and a site's is that within a sphere whose radius is about 0.4 of its atom's shortest bond.", "A label such as Mn1 counts that element's sites, in the structure's order.", "The polarisation is averaged over about 0.1 eV."], "caution": "Some of these results are doubtful; see the notes after them.", "structure": {"cell": {"a": 5.143, "b": 8.743, "c": 5.767, "beta": 108.64}, "sites": [["Na", "2a", 0, 0, 0], ["Na", "2a", 0, 0.3447, 0], ["Na", "2b", 0, 0.849, 0.5], ["Mn", "2b", 0, 0.1834, 0.5], ["Mn", "2b", 0, 0.5216, 0.5], ["O", "4c", 0.1857, 0.3546, 0.6924], ["O", "4c", 0.2346, 0.1617, 0.3065], ["O", "4c", 0.2409, 0.5419, 0.3066]], "relaxed_in": "r²SCAN+U (U = 1.7 eV on Mn)", "starting_structure": "a calculated one from the Open Quantum Materials Database"}, "values": {"magnetic_order": "ferromagnetic", "kind_of_order_is_decided_in_this_method": false, "net_moment_μB_per_formula_unit": 5.0, "magnetisation_T": 0.47, "site_moments_μB": {"Mn1": 2.55, "Mn2": 2.57, "O1": -0.11, "O2": -0.12, "O3": -0.17}, "spin_polarisation_at_fermi_level_percent": 100, "whole_band_gap_of_the_insulating_spin_eV": 3.68, "list_of_orders": [{"order": "parallel spins", "energy_meV_per_magnetic_atom": 0}, {"order": "spins opposed in none of the Mn1–Mn2 pairs at 2.93 Å, all at 5.69 Å and all of the Mn1–Mn1 pairs at 5.77 Å", "energy_meV_per_magnetic_atom": 2.0}, {"order": "spins opposed in half of the Mn1–Mn2 pairs at 2.93 Å, half at 5.69 Å and all of the Mn1–Mn1 pairs at 5.77 Å", "energy_meV_per_magnetic_atom": 24}, {"order": "spins opposed in all of the Mn1–Mn2 pairs at 2.93 Å, all at 5.69 Å and none of the Mn1–Mn1 pairs at 5.77 Å", "energy_meV_per_magnetic_atom": 54}]}, "ground_state": {"method": "r²SCAN+U", "program": "dft", "energy_above_hull_meV_per_atom": 90}, "notes_on_the_results": {"notes": ["By their coarse meshes of k-points, the list's energies can be several meV off.", "The magnetic order is undecided, since the lowest states are too close to rank with confidence. One of them has opposed spins and no net moment, and the values are for another.", "This is the lowest state found from 19 collinear starts. The list's distances and energies, per Mn, are from rougher runs with fewer k-points, on the structure relaxed from parallel spins. With the full k-points, and relaxed only where that promised a gain, the best other state lies 2.1 meV per Mn higher. The list leaves out further states, from +24 up.", "The electrons with a U may settle in several states, and this is the lowest that a search found in this cell.", "It is a half-metal, with its gap in the minority spin.", "The crystal comes out as a metal with its U, which suits insulators: a U favours moments, and an order of charges or orbitals that would open a gap can be missed."]}}